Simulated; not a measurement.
{"formula": "KLiMnBr4", "space_group": "P2_1/m", "property": "electric field gradients and quadrupole couplings", "method": {"name": "r²SCAN+U+rVV10 (U = 1.7 eV on Mn)", "program": "dft", "known_error": "In our tests on 74 crystals, none a known magnet or with a U, 83 quadrupole couplings lay typically 10% from the measured ones, but small ones can be far off, and in four salts with nearly degenerate d orbitals Fe's Mössbauer splittings were mostly 1.6 to 3 times too large."}, "notes": ["The gradients are for atoms at rest. Vzz is the tensor's principal value of largest size. A coupling is the size of eQVzz/h, for the isotope's tabulated quadrupole moment Q (Stone, IAEA, INDC(NDS)-0833, 2021). A site's number counts its element's sites in the structure's order.", "The gradients are those of the magnetic state, whose order, uneven filling of the orbitals or slight distortion can give a site a gradient or an asymmetry that the structure's symmetry forbids. Where it makes a site's atoms differ, the largest is given. An NQR line leaves out the hyperfine field of that order, which would split it.", "The remaining notes are on the crystal's structure and ground state.", "In our tests on five chlorides and bromides, the gap in r²SCAN with a U was up to 1.5 eV too narrow.", "r²SCAN+U+rVV10 can choose the wrong magnetic order, or give one to a crystal that really has none."], "caution": "The crystal's structure or ground state is in some doubt; see the notes after the results.", "structure": {"cell": {"a": 6.56, "b": 7.445, "c": 8.567, "beta": 101.91}, "sites": [["K", "2e", 0.2097, 0.25, 0.0674], ["Li", "2e", 0.3029, 0.25, 0.6597], ["Mn", "2e", 0.7978, 0.25, 0.6518], ["Br", "2e", 0.485, 0.25, 0.4292], ["Br", "2e", 0.6196, 0.25, 0.8916], ["Br", "4f", 0.0633, 0.0017, 0.7254]], "relaxed_in": "r²SCAN+U+rVV10 (U = 1.7 eV on Mn)", "starting_structure": "a calculated one from the Alexandria database"}, "values": {"sites": {"K": {"Vzz_1e21_V_per_m2": -0.98, "asymmetry": 0.19, "isotope": "39K", "quadrupole_coupling_size_MHz": 1.44, "highest_NQR_line_MHz": 0.722}, "Li": {"Vzz_1e21_V_per_m2": -0.056, "asymmetry": 0.26, "isotope": "7Li", "quadrupole_coupling_size_MHz": 0.054, "highest_NQR_line_MHz": 0.027}, "Mn": {"Vzz_1e21_V_per_m2": -3.99, "asymmetry": 0.36, "isotope": "55Mn", "quadrupole_coupling_size_MHz": 31.8, "highest_NQR_line_MHz": 9.31}, "Br1": {"Vzz_1e21_V_per_m2": 16.1, "asymmetry": 0.58, "Vzz_axis": "towards a neighbouring Mn", "isotope": "79Br", "quadrupole_coupling_size_MHz": 120, "highest_NQR_line_MHz": 63.5}, "Br2": {"Vzz_1e21_V_per_m2": 11.5, "asymmetry": 0.43, "Vzz_axis": "towards a neighbouring Mn", "isotope": "79Br", "quadrupole_coupling_size_MHz": 85.5, "highest_NQR_line_MHz": 44.1}, "Br3": {"Vzz_1e21_V_per_m2": 11.0, "asymmetry": 0.68, "Vzz_axis": "towards a neighbouring Mn", "isotope": "79Br", "quadrupole_coupling_size_MHz": 82.1, "highest_NQR_line_MHz": 44.1}}}, "ground_state": {"method": "r²SCAN+U+rVV10", "program": "dft", "energy_above_hull_meV_per_atom": 74, "magnetic_order": "antiferromagnetic"}, "notes_on_the_results": {"notes": ["By Löwdin's projections, Br1's p orbital along the axis of Vzz holds 1.81 electrons, and the two across it 1.93 each on average; Br2's p orbital along the axis of Vzz holds 1.83 electrons, and the two across it 1.93 each on average; Br3's p orbital along the axis of Vzz holds 1.82 electrons, and the two across it 1.92 each on average. These counts move charge from anions to cations, so they compare only between sites with like neighbours, and to about 0.03 electron. In our tests an imbalance of under 0.2 electron followed the gradient poorly.", "The remaining notes are on the crystal's structure and ground state.", "The crystal's relaxation moved far from the starting structure."]}, "run_times": {"this_property": ["r²SCAN+U+rVV10 single point with electric field gradients (14 atoms, 90 k-points, spin-polarised): 44 s on 16 vCPUs (Intel Xeon).", "r²SCAN+U+rVV10 single point (14 atoms, 90 k-points, spin-polarised): 69 s on 16 vCPUs (Intel Xeon).", "Together these used 30 vCPU-minutes."]}}